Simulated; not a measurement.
{"formula": "Ba8Rh3Pt", "space_group": "R-3m", "property": "one free layer's structure and bands, and the energy to peel it off the crystal", "method": {"name": "r²SCAN+rVV10", "program": "dft", "known_error": "In our tests its exfoliation energies lay within the wide scatter of measurements for three crystals and 35% under the one measurement for a fourth, and of gapless layers only graphene has been compared, whose work function it put 0.3 eV too low."}, "notes": ["The layer's values leave out spin–orbit coupling.", "The layer was relaxed with about 14 Å of vacuum between its images, keeping its symmetry, and wasn't tested for distortions or unstable vibrations. Its cell is converged to about 0.3% by its stress, with any steps made between relaxations in fixed cells.", "The space group and the ground state are the bulk crystal's, as are the sizes of the errors in the later notes, though their warnings about the method hold for the layer too."], "caution": "Some of these results are doubtful; see the notes after them.", "values": {"exfoliation_energy_meV_per_Å2": 27.3, "exfoliation_energy_meV_per_atom": 161, "layer_band_gap_eV": 0.0, "layer_states_at_fermi_level_per_eV_per_atom": 0.55, "layer_work_function_eV": 2.26, "layer_magnetic_order": "none", "layer_thickness_between_outermost_nuclei_Å": 3.22, "layer_strain_when_freed_percent": -0.7, "layer_spacing_in_the_crystal_Å": 7.02, "shortest_contact_between_layers_Å": 4.62}, "structure": {"free_layer": {"layer_group_in_its_standard_setting": "p-3m1", "cell": {"a": 8.981, "b": 8.981, "gamma": 120.0}, "columns": ["element", "x", "y", "height_Å"], "atoms": [["Ba", 0.6667, 0.3333, -1.612], ["Ba", 0.1698, 0.3396, -1.599], ["Ba", 0.1698, 0.8302, -1.599], ["Ba", 0.6604, 0.8302, -1.599], ["Ba", 0.3396, 0.1698, 1.599], ["Ba", 0.8302, 0.1698, 1.599], ["Ba", 0.8302, 0.6604, 1.599], ["Ba", 0.3333, 0.6667, 1.612], ["Rh", 0.0, 0.5, 0.0], ["Rh", 0.5, 0.0, 0.0], ["Rh", 0.5, 0.5, 0.0], ["Pt", 0.0, 0.0, 0.0]], "relaxed_in": "r²SCAN+rVV10"}, "bulk_crystal": {"cell": {"a": 9.041, "c": 21.072}, "sites": [["Ba", "6c", 0, 0, 0.2427], ["Ba", "18h", 0.1635, 0.8365, 0.0913], ["Rh", "9d", 0.5, 0, 0.5], ["Pt", "3b", 0, 0, 0.5]], "relaxed_in": "r²SCAN+rVV10", "starting_structure": "a calculated one from the Alexandria database"}}, "ground_state": {"method": "r²SCAN+rVV10", "program": "dft", "energy_above_hull_meV_per_atom": 24, "magnetic_order": "none"}, "notes_on_the_results": {"notes": ["Those differ slightly, which adds to the error of any difference between the runs, and can by itself fail a check.", "The shortest contact between the crystal's layers is Ba–Ba, which may be partly a chemical bond, unlike those in the van der Waals crystals of our tests."]}, "run_times": {"this_property": ["r²SCAN+rVV10 single point, 10 runs (12 atoms, 360 k-points): 14 to 57 s each on 16 vCPUs (AMD EPYC), summing to 6.0 min.", "r²SCAN+rVV10 single point, 2 runs (12 atoms, cell with vacuum): 59 s (36 k-points) and 67 s (49 k-points) on 4 vCPUs (AMD EPYC).", "r²SCAN+rVV10 single point, 2 runs (12 atoms, 36 k-points, spin-polarised, cell with vacuum): 72 to 86 s each on 16 vCPUs (AMD EPYC).", "r²SCAN+rVV10 relaxation in a fixed cell, 3 runs (12 atoms, 36 k-points, cell with vacuum): from 56 s (3 steps) to 62 s (4 steps) on 16 vCPUs (AMD EPYC), summing to 3.0 min.", "r²SCAN+rVV10 single point with band energies (12 atoms, 49 k-points, bands at 51 k-points, cell with vacuum): 49 s on 16 vCPUs (AMD EPYC).", "Together these used 3.5 vCPU-hours."]}}